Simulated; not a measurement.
{"formula": "ScRh3As2", "space_group": "C2/m", "property": "electric field gradients and quadrupole couplings", "method": {"name": "r²SCAN", "program": "dft", "known_error": "In our tests on 74 crystals, 83 quadrupole couplings of various elements lay typically 10% from the measured ones, and within 25% four times in five, though small ones can be far off."}, "notes": ["The gradients are for atoms at rest. Vzz is the tensor's principal value of largest size. A coupling is the size of eQVzz/h, for the isotope's tabulated quadrupole moment Q (Stone, IAEA, INDC(NDS)-0833, 2021). A site's number counts its element's sites in the structure's order."], "caution": "Some of these results are doubtful; see the notes after them.", "structure": {"cell": {"a": 16.289, "b": 3.883, "c": 9.57, "beta": 107.81}, "sites": [["Sc", "2a", 0, 0, 0], ["Sc", "4i", 0.1494, 0, 0.6901], ["Rh", "2d", 0, 0.5, 0.5], ["Rh", "4i", 0.0368, 0, 0.3202], ["Rh", "4i", 0.2181, 0, 0.3907], ["Rh", "4i", 0.3175, 0, 0.0477], ["Rh", "4i", 0.3862, 0, 0.8081], ["As", "4i", 0.1924, 0, 0.1281], ["As", "4i", 0.362, 0, 0.5427], ["As", "4i", 0.4554, 0, 0.2162]], "relaxed_in": "r²SCAN", "starting_structure": "a calculated one from the Alexandria database"}, "values": {"sites": {"Sc1": {"Vzz_1e21_V_per_m2": 4.78, "asymmetry": 0.89, "isotope": "45Sc", "quadrupole_coupling_size_MHz": 25.4, "highest_NQR_line_MHz": 4.99}, "Sc2": {"Vzz_1e21_V_per_m2": -1.0, "asymmetry": 0.52, "isotope": "45Sc", "quadrupole_coupling_size_MHz": 5.32, "highest_NQR_line_MHz": 1.11}, "Rh1": {"Vzz_1e21_V_per_m2": 3.42, "asymmetry": 0.67}, "Rh2": {"Vzz_1e21_V_per_m2": -4.8, "asymmetry": 0.54}, "Rh3": {"Vzz_1e21_V_per_m2": 1.95, "asymmetry": 0.71}, "Rh4": {"Vzz_1e21_V_per_m2": -1.24, "asymmetry": 0.47}, "Rh5": {"Vzz_1e21_V_per_m2": -2.74, "asymmetry": 0.11}, "As1": {"Vzz_1e21_V_per_m2": -6.32, "asymmetry": 0.64, "Vzz_axis": "at 20° to its shortest bond (to Rh)", "isotope": "75As", "quadrupole_coupling_size_MHz": 47.5, "highest_NQR_line_MHz": 25.3}, "As2": {"Vzz_1e21_V_per_m2": 4.09, "asymmetry": 0.77, "Vzz_axis": "along b", "isotope": "75As", "quadrupole_coupling_size_MHz": 30.8, "highest_NQR_line_MHz": 16.9}, "As3": {"Vzz_1e21_V_per_m2": 8.42, "asymmetry": 0.45, "Vzz_axis": "at 87° to its shortest bond (to Rh)", "isotope": "75As", "quadrupole_coupling_size_MHz": 63.3, "highest_NQR_line_MHz": 32.7}}}, "ground_state": {"method": "r²SCAN", "program": "dft", "energy_above_hull_meV_per_atom": 55, "magnetic_order": "none"}, "notes_on_the_results": {"notes": ["By Löwdin's projections, As1's p orbital along the axis of Vzz holds 1.22 electrons, and the two across it 1.20 each on average; As2's p orbital along the axis of Vzz holds 1.21 electrons, and the two across it 1.20 each on average; As3's p orbital along the axis of Vzz holds 1.22 electrons, and the two across it 1.21 each on average. These counts move charge from anions to cations, so they compare only between sites with like neighbours, and to about 0.03 electron. In our tests an imbalance of under 0.2 electron followed the gradient poorly.", "At Sc1, Sc2, Rh1, Rh2, Rh3, Rh4 and Rh5, a coarser mesh of k-points may change the gradient by up to a quarter, or by 0.04 × 10²¹ V/m² where it is small.", "Where the asymmetry is near 1, Vzz's sign and axis say little."]}, "run_times": {"this_property": ["r²SCAN single point with electric field gradients, 2 runs (18 atoms): 40 s (360 k-points) and 74 s (756 k-points) on 16 vCPUs (Intel Xeon).", "r²SCAN single point (18 atoms, 360 k-points): 62 s on 16 vCPUs (Intel Xeon).", "Together these used 47 vCPU-minutes."]}}